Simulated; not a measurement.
{"series": "XPS shifts: pairs of H in oxygen vacancies in amorphous In–Ga–Zn oxides in which Zn is 2/3 of the cations", "what_changes": "how much of the rest is Ga, in place of In, and the rate of cooling where the members' names differ in it", "about": "These values are gathered from the members' own records, and the series may have further members that aren't given here. A pair of members is compared in the methods that have both. The methods disagree on it if two put it in opposite orders, each by more than any stated margin, and it's otherwise too close to tell if one is within that margin. Signs are counted likewise. A percentage is null where the mean size is within the margin. Agreement between methods doesn't show that they're right.", "quantities": [{"quantity": "the mean over a film of the O 1s shift of a hydroxyl's O at charge +2, with the hole, in eV", "methods_and_checks": ["Plane-wave PAW DFT in VASP 6.6.1, with the potentials In_d, Ga_d_GW, Zn, O and H, at 450 eV, in a periodic amorphous cell of about 72 metal atoms, made self-consistent at the one k-point (¼, ¼, ¼). Each run begins with a rough one in PBEsol, which in a charged cell gives a BRMIX warning, as it starts from neutral atoms. Every run is a single point at a structure that r²SCAN relaxed in our DFT code, in a cell that a learned potential had quenched. A defect's structure is a minimum from a search about one site. It needn't be the lowest there, nor its charge the stable one. The cell has one defect for about 100 O, and a uniform background cancels any charge. Its O are matched to the perfect film's by the least movement, which also names any vacant site, and a distance from the defect is from the nearest of that site and its H. r²SCAN and LAK are meta-GGAs, and HSE06 is a screened hybrid. A shift is a core electron's binding energy, as XPS sees it, less its element's mean in the perfect cell. An initial-state shift has no hole, and is that of the depth of r²SCAN's 1s level, for the metals too. A shift with the hole comes from the cost in total energy of taking an electron from one atom's O 1s, In 3d, Ga 2p or Zn 2p shell and out of the cell, while the valence electrons relax, without spin, and the atoms and the other core electrons are held. That cost less the 1s level's depth is set against its mean over eight O, or two atoms of that metal, drawn at random from the perfect cell, and the difference is added to the initial-state shift. A defect's cell is aligned with the perfect one on the levels of the half of the atoms that lie furthest from the defect. The atoms described are any hydroxyl's O, the nearest metal to any H on metal and, where electrons are trapped, the nearby metal or pair of metals whose spheres gain most s electrons in r²SCAN. Beside an H, those must also match the metals that hold the electrons in our DFT code. If that leaves no O or no metal, the most changed one is added, which is that within 4 Å whose 1s level the defect moves most, up or down. In, Ga and Zn count as bonded to O within 2.65, 2.35 and 2.5 Å, and to H within 2.45, 2.2 and 2.25, and H to O within 1.3. An initial-state shift can have the wrong sign beside a defect: in our first 450 or so defects, r²SCAN's hole added 0.4 to 1.0 eV at a hydroxyl, and took 0.3 to 1.0 eV from a metal with trapped electrons, 0.2 ± 0.1 from a hydride's metal and 0.1 ± 0.2 from an O beside a vacancy. Beside a charged defect that was alone, with no free carriers, the shifts would be roughly 0.2 eV higher for each positive charge and lower for each negative one, which can be 100% of them, and that isn't added. The few drawn atoms leave the zero of the shifts with a hole unsure by about 0.04 eV, or 8% of a shift of 0.5 eV. In five defects' cells, a cutoff of 600 eV or four k-points moved r²SCAN's shifts by at most 0.01 eV, or 2% of their mean size. Between gases, such shifts were within about 5% of those of PySCF with all electrons, though each metal had only two or three gases. No larger cell was tried, and no second code has repeated a film. Against hydroxyls' measured O 1s shifts in eight crystalline hydroxides and oxyhydroxides, r²SCAN's were 14% (0.16 eV) off on average, mostly too small, which passes our bar of 25%. LAK's and HSE06's were 12% off. In amorphous InGaZnO₄, ZnGa₂O₄ and ZnAl₂O₄, seven separations of O 1s from a metal's line, less the same in that metal's own oxide, were 92% (0.23 eV) off in r²SCAN, which misses that bar, though the sources themselves scatter by 0.1 to 0.3 eV. The shifts of metal–metal bonds in GaSe and InSe had the right sign and were 33% too small, but are too few for a test. No shift at a vacancy or a hydride was checked. Sites with no such form, which can be most of them, give no value. Two sites that lead to one form count once, and a quantity is over those that have it in all its methods. The methods share their atoms, so they can agree on a difference that is only the sample's scatter."], "members": [{"member": "In:Ga:Zn = 1:0:2, cooled at 10 K/ps", "note": "Over 7 values, with a standard error of about 0.15.", "r²SCAN": 1.45, "LAK": 1.61, "HSE06": 1.49}, {"member": "In:Ga:Zn = 1:1:4, cooled at 10 K/ps", "note": "Over 6 values, with a standard error of about 0.19. In 1, the form relaxes to another structure in HSE06.", "r²SCAN": 1.42, "LAK": 1.56, "HSE06": 1.45}, {"member": "In:Ga:Zn = 0:1:2, cooled at 30 K/ps", "note": "Over 7 values, with a standard error of about 0.21. In 1, the form leaves a lasting rearrangement of the film.", "r²SCAN": 1.56, "LAK": 1.69, "HSE06": 1.6}], "agreement": {"margin": 0.3, "all methods": {"on_each_member's_sign": {"agree": 3, "disagree": 0}, "on_each_pair's_order": {"agree": 0, "disagree": 0, "too_close_to_tell": 3}}, "LAK against r²SCAN": {"on_each_member's_sign": {"agree": 3, "disagree": 0}, "on_each_pair's_order": {"agree": 0, "disagree": 0, "too_close_to_tell": 3}, "mean_difference": 0.143, "mean_absolute_difference_as_percent_of_the_mean_size": 9.7, "mean_absolute_difference_in_changes_between_members_as_percent_of_their_mean_size": null}, "HSE06 against r²SCAN": {"on_each_member's_sign": {"agree": 3, "disagree": 0}, "on_each_pair's_order": {"agree": 0, "disagree": 0, "too_close_to_tell": 3}, "mean_difference": 0.0367, "mean_absolute_difference_as_percent_of_the_mean_size": 2.5, "mean_absolute_difference_in_changes_between_members_as_percent_of_their_mean_size": null}}}, {"quantity": "the mean over a film of the O 1s shift of the most changed O within 4 Å at charge 0, with the hole, in eV", "methods_and_checks": ["Plane-wave PAW DFT in VASP 6.6.1, with the potentials In_d, Ga_d_GW, Zn, O and H, at 450 eV, in a periodic amorphous cell of about 72 metal atoms, made self-consistent at the one k-point (¼, ¼, ¼). Each run begins with a rough one in PBEsol, which in a charged cell gives a BRMIX warning, as it starts from neutral atoms. Every run is a single point at a structure that r²SCAN relaxed in our DFT code, in a cell that a learned potential had quenched. A defect's structure is a minimum from a search about one site. It needn't be the lowest there, nor its charge the stable one. The cell has one defect for about 100 O, and a uniform background cancels any charge. Its O are matched to the perfect film's by the least movement, which also names any vacant site, and a distance from the defect is from the nearest of that site and its H. r²SCAN and LAK are meta-GGAs, and HSE06 is a screened hybrid. A shift is a core electron's binding energy, as XPS sees it, less its element's mean in the perfect cell. An initial-state shift has no hole, and is that of the depth of r²SCAN's 1s level, for the metals too. A shift with the hole comes from the cost in total energy of taking an electron from one atom's O 1s, In 3d, Ga 2p or Zn 2p shell and out of the cell, while the valence electrons relax, without spin, and the atoms and the other core electrons are held. That cost less the 1s level's depth is set against its mean over eight O, or two atoms of that metal, drawn at random from the perfect cell, and the difference is added to the initial-state shift. A defect's cell is aligned with the perfect one on the levels of the half of the atoms that lie furthest from the defect. The atoms described are any hydroxyl's O, the nearest metal to any H on metal and, where electrons are trapped, the nearby metal or pair of metals whose spheres gain most s electrons in r²SCAN. Beside an H, those must also match the metals that hold the electrons in our DFT code. If that leaves no O or no metal, the most changed one is added, which is that within 4 Å whose 1s level the defect moves most, up or down. In, Ga and Zn count as bonded to O within 2.65, 2.35 and 2.5 Å, and to H within 2.45, 2.2 and 2.25, and H to O within 1.3. An initial-state shift can have the wrong sign beside a defect: in our first 450 or so defects, r²SCAN's hole added 0.4 to 1.0 eV at a hydroxyl, and took 0.3 to 1.0 eV from a metal with trapped electrons, 0.2 ± 0.1 from a hydride's metal and 0.1 ± 0.2 from an O beside a vacancy. Beside a charged defect that was alone, with no free carriers, the shifts would be roughly 0.2 eV higher for each positive charge and lower for each negative one, which can be 100% of them, and that isn't added. The few drawn atoms leave the zero of the shifts with a hole unsure by about 0.04 eV, or 8% of a shift of 0.5 eV. In five defects' cells, a cutoff of 600 eV or four k-points moved r²SCAN's shifts by at most 0.01 eV, or 2% of their mean size. Between gases, such shifts were within about 5% of those of PySCF with all electrons, though each metal had only two or three gases. No larger cell was tried, and no second code has repeated a film. Against hydroxyls' measured O 1s shifts in eight crystalline hydroxides and oxyhydroxides, r²SCAN's were 14% (0.16 eV) off on average, mostly too small, which passes our bar of 25%. LAK's and HSE06's were 12% off. In amorphous InGaZnO₄, ZnGa₂O₄ and ZnAl₂O₄, seven separations of O 1s from a metal's line, less the same in that metal's own oxide, were 92% (0.23 eV) off in r²SCAN, which misses that bar, though the sources themselves scatter by 0.1 to 0.3 eV. The shifts of metal–metal bonds in GaSe and InSe had the right sign and were 33% too small, but are too few for a test. No shift at a vacancy or a hydride was checked. Sites with no such form, which can be most of them, give no value. Two sites that lead to one form count once, and a quantity is over those that have it in all its methods. The methods share their atoms, so they can agree on a difference that is only the sample's scatter."], "members": [{"member": "In:Ga:Zn = 1:0:2, cooled at 10 K/ps", "note": "Over 8 values, with a standard error of about 0.16. In 1, the form lies over another that a wider search found at its site. In 2, the form leaves a lasting rearrangement of the film.", "r²SCAN": -0.14, "LAK": -0.13, "HSE06": -0.13}, {"member": "In:Ga:Zn = 1:1:4, cooled at 10 K/ps", "note": "Over 6 values, with a standard error of about 0.16. In 2, the form leaves a lasting rearrangement of the film.", "r²SCAN": 0.08, "LAK": 0.09, "HSE06": 0.09}, {"member": "In:Ga:Zn = 0:1:2, cooled at 30 K/ps", "note": "Over 7 values, with a standard error of about 0.19. In 3, the form leaves a lasting rearrangement of the film.", "r²SCAN": -0.2, "LAK": -0.21, "HSE06": -0.21}], "agreement": {"margin": 0.27, "all methods": {"on_each_member's_sign": {"agree": 0, "disagree": 0, "too_close_to_tell": 3}, "on_each_pair's_order": {"agree": 1, "disagree": 0, "too_close_to_tell": 2}}, "LAK against r²SCAN": {"on_each_member's_sign": {"agree": 0, "disagree": 0, "too_close_to_tell": 3}, "on_each_pair's_order": {"agree": 1, "disagree": 0, "too_close_to_tell": 2}, "mean_difference": 0.00333, "mean_absolute_difference_as_percent_of_the_mean_size": null, "mean_absolute_difference_in_changes_between_members_as_percent_of_their_mean_size": null}, "HSE06 against r²SCAN": {"on_each_member's_sign": {"agree": 0, "disagree": 0, "too_close_to_tell": 3}, "on_each_pair's_order": {"agree": 1, "disagree": 0, "too_close_to_tell": 2}, "mean_difference": 0.00333, "mean_absolute_difference_as_percent_of_the_mean_size": null, "mean_absolute_difference_in_changes_between_members_as_percent_of_their_mean_size": null}}}, {"quantity": "the mean over a film of the Zn 2p shift of the nearest metal to an H on metal at charge 0, with the hole, in eV", "methods_and_checks": ["Plane-wave PAW DFT in VASP 6.6.1, with the potentials In_d, Ga_d_GW, Zn, O and H, at 450 eV, in a periodic amorphous cell of about 72 metal atoms, made self-consistent at the one k-point (¼, ¼, ¼). Each run begins with a rough one in PBEsol, which in a charged cell gives a BRMIX warning, as it starts from neutral atoms. Every run is a single point at a structure that r²SCAN relaxed in our DFT code, in a cell that a learned potential had quenched. A defect's structure is a minimum from a search about one site. It needn't be the lowest there, nor its charge the stable one. The cell has one defect for about 100 O, and a uniform background cancels any charge. Its O are matched to the perfect film's by the least movement, which also names any vacant site, and a distance from the defect is from the nearest of that site and its H. r²SCAN and LAK are meta-GGAs, and HSE06 is a screened hybrid. A shift is a core electron's binding energy, as XPS sees it, less its element's mean in the perfect cell. An initial-state shift has no hole, and is that of the depth of r²SCAN's 1s level, for the metals too. A shift with the hole comes from the cost in total energy of taking an electron from one atom's O 1s, In 3d, Ga 2p or Zn 2p shell and out of the cell, while the valence electrons relax, without spin, and the atoms and the other core electrons are held. That cost less the 1s level's depth is set against its mean over eight O, or two atoms of that metal, drawn at random from the perfect cell, and the difference is added to the initial-state shift. A defect's cell is aligned with the perfect one on the levels of the half of the atoms that lie furthest from the defect. The atoms described are any hydroxyl's O, the nearest metal to any H on metal and, where electrons are trapped, the nearby metal or pair of metals whose spheres gain most s electrons in r²SCAN. Beside an H, those must also match the metals that hold the electrons in our DFT code. If that leaves no O or no metal, the most changed one is added, which is that within 4 Å whose 1s level the defect moves most, up or down. In, Ga and Zn count as bonded to O within 2.65, 2.35 and 2.5 Å, and to H within 2.45, 2.2 and 2.25, and H to O within 1.3. An initial-state shift can have the wrong sign beside a defect: in our first 450 or so defects, r²SCAN's hole added 0.4 to 1.0 eV at a hydroxyl, and took 0.3 to 1.0 eV from a metal with trapped electrons, 0.2 ± 0.1 from a hydride's metal and 0.1 ± 0.2 from an O beside a vacancy. Beside a charged defect that was alone, with no free carriers, the shifts would be roughly 0.2 eV higher for each positive charge and lower for each negative one, which can be 100% of them, and that isn't added. The few drawn atoms leave the zero of the shifts with a hole unsure by about 0.04 eV, or 8% of a shift of 0.5 eV. In five defects' cells, a cutoff of 600 eV or four k-points moved r²SCAN's shifts by at most 0.01 eV, or 2% of their mean size. Between gases, such shifts were within about 5% of those of PySCF with all electrons, though each metal had only two or three gases. No larger cell was tried, and no second code has repeated a film. Against hydroxyls' measured O 1s shifts in eight crystalline hydroxides and oxyhydroxides, r²SCAN's were 14% (0.16 eV) off on average, mostly too small, which passes our bar of 25%. LAK's and HSE06's were 12% off. In amorphous InGaZnO₄, ZnGa₂O₄ and ZnAl₂O₄, seven separations of O 1s from a metal's line, less the same in that metal's own oxide, were 92% (0.23 eV) off in r²SCAN, which misses that bar, though the sources themselves scatter by 0.1 to 0.3 eV. The shifts of metal–metal bonds in GaSe and InSe had the right sign and were 33% too small, but are too few for a test. No shift at a vacancy or a hydride was checked. Sites with no such form, which can be most of them, give no value. Two sites that lead to one form count once, and a quantity is over those that have it in all its methods. The methods share their atoms, so they can agree on a difference that is only the sample's scatter."], "members": [{"member": "In:Ga:Zn = 1:0:2, cooled at 10 K/ps", "note": "Over 13 values, with a standard error of about 0.07. In 2, the form lies over another that a wider search found at its site. In 3, the form leaves a lasting rearrangement of the film.", "r²SCAN": 0.16, "LAK": 0.12, "HSE06": 0.14}, {"member": "In:Ga:Zn = 1:1:4, cooled at 10 K/ps", "note": "Over 7 values, with a standard error of about 0.09. In 2, the form leaves a lasting rearrangement of the film.", "r²SCAN": 0.23, "LAK": 0.22, "HSE06": 0.22}, {"member": "In:Ga:Zn = 0:1:2, cooled at 30 K/ps", "note": "Over 7 values, with a standard error of about 0.15. In 3, the form leaves a lasting rearrangement of the film.", "r²SCAN": 0.18, "LAK": 0.15, "HSE06": 0.16}], "agreement": {"margin": 0.22, "all methods": {"on_each_member's_sign": {"agree": 0, "disagree": 0, "too_close_to_tell": 3}, "on_each_pair's_order": {"agree": 0, "disagree": 0, "too_close_to_tell": 3}}, "LAK against r²SCAN": {"on_each_member's_sign": {"agree": 0, "disagree": 0, "too_close_to_tell": 3}, "on_each_pair's_order": {"agree": 0, "disagree": 0, "too_close_to_tell": 3}, "mean_difference": -0.0267, "mean_absolute_difference_as_percent_of_the_mean_size": null, "mean_absolute_difference_in_changes_between_members_as_percent_of_their_mean_size": null}, "HSE06 against r²SCAN": {"on_each_member's_sign": {"agree": 0, "disagree": 0, "too_close_to_tell": 3}, "on_each_pair's_order": {"agree": 0, "disagree": 0, "too_close_to_tell": 3}, "mean_difference": -0.0167, "mean_absolute_difference_as_percent_of_the_mean_size": null, "mean_absolute_difference_in_changes_between_members_as_percent_of_their_mean_size": null}}}, {"quantity": "the mean over a film of the change from the perfect film in the mean initial-state shift of the O other than a hydroxyl's within 4 Å of the defect at charge +2, in eV", "methods_and_checks": ["Plane-wave PAW DFT in VASP 6.6.1, with the potentials In_d, Ga_d_GW, Zn, O and H, at 450 eV, in a periodic amorphous cell of about 72 metal atoms, made self-consistent at the one k-point (¼, ¼, ¼). Each run begins with a rough one in PBEsol, which in a charged cell gives a BRMIX warning, as it starts from neutral atoms. Every run is a single point at a structure that r²SCAN relaxed in our DFT code, in a cell that a learned potential had quenched. A defect's structure is a minimum from a search about one site. It needn't be the lowest there, nor its charge the stable one. The cell has one defect for about 100 O, and a uniform background cancels any charge. Its O are matched to the perfect film's by the least movement, which also names any vacant site, and a distance from the defect is from the nearest of that site and its H. r²SCAN and LAK are meta-GGAs, and HSE06 is a screened hybrid. A shift is a core electron's binding energy, as XPS sees it, less its element's mean in the perfect cell. An initial-state shift has no hole, and is that of the depth of r²SCAN's 1s level, for the metals too. A shift with the hole comes from the cost in total energy of taking an electron from one atom's O 1s, In 3d, Ga 2p or Zn 2p shell and out of the cell, while the valence electrons relax, without spin, and the atoms and the other core electrons are held. That cost less the 1s level's depth is set against its mean over eight O, or two atoms of that metal, drawn at random from the perfect cell, and the difference is added to the initial-state shift. A defect's cell is aligned with the perfect one on the levels of the half of the atoms that lie furthest from the defect. The atoms described are any hydroxyl's O, the nearest metal to any H on metal and, where electrons are trapped, the nearby metal or pair of metals whose spheres gain most s electrons in r²SCAN. Beside an H, those must also match the metals that hold the electrons in our DFT code. If that leaves no O or no metal, the most changed one is added, which is that within 4 Å whose 1s level the defect moves most, up or down. In, Ga and Zn count as bonded to O within 2.65, 2.35 and 2.5 Å, and to H within 2.45, 2.2 and 2.25, and H to O within 1.3. An initial-state shift can have the wrong sign beside a defect: in our first 450 or so defects, r²SCAN's hole added 0.4 to 1.0 eV at a hydroxyl, and took 0.3 to 1.0 eV from a metal with trapped electrons, 0.2 ± 0.1 from a hydride's metal and 0.1 ± 0.2 from an O beside a vacancy. Beside a charged defect that was alone, with no free carriers, the shifts would be roughly 0.2 eV higher for each positive charge and lower for each negative one, which can be 100% of them, and that isn't added. The few drawn atoms leave the zero of the shifts with a hole unsure by about 0.04 eV, or 8% of a shift of 0.5 eV. In five defects' cells, a cutoff of 600 eV or four k-points moved r²SCAN's shifts by at most 0.01 eV, or 2% of their mean size. Between gases, such shifts were within about 5% of those of PySCF with all electrons, though each metal had only two or three gases. No larger cell was tried, and no second code has repeated a film. Against hydroxyls' measured O 1s shifts in eight crystalline hydroxides and oxyhydroxides, r²SCAN's were 14% (0.16 eV) off on average, mostly too small, which passes our bar of 25%. LAK's and HSE06's were 12% off. In amorphous InGaZnO₄, ZnGa₂O₄ and ZnAl₂O₄, seven separations of O 1s from a metal's line, less the same in that metal's own oxide, were 92% (0.23 eV) off in r²SCAN, which misses that bar, though the sources themselves scatter by 0.1 to 0.3 eV. The shifts of metal–metal bonds in GaSe and InSe had the right sign and were 33% too small, but are too few for a test. No shift at a vacancy or a hydride was checked. Sites with no such form, which can be most of them, give no value. Two sites that lead to one form count once, and a quantity is over those that have it in all its methods. The methods share their atoms, so they can agree on a difference that is only the sample's scatter."], "members": [{"member": "In:Ga:Zn = 1:0:2, cooled at 10 K/ps", "note": "Over 7 values, with a standard error of about 0.01.", "r²SCAN": 0.14}, {"member": "In:Ga:Zn = 1:1:4, cooled at 10 K/ps", "note": "Over 6 values, with a standard error of about 0.02. In 1, the form relaxes to another structure in HSE06.", "r²SCAN": 0.15}, {"member": "In:Ga:Zn = 0:1:2, cooled at 30 K/ps", "note": "Over 7 values, with a standard error of about 0.03. In 1, the form leaves a lasting rearrangement of the film.", "r²SCAN": 0.16}]}, {"quantity": "the mean over a film of the change from the perfect film in the mean initial-state shift of the O within 4 Å of the defect at charge 0, in eV", "methods_and_checks": ["Plane-wave PAW DFT in VASP 6.6.1, with the potentials In_d, Ga_d_GW, Zn, O and H, at 450 eV, in a periodic amorphous cell of about 72 metal atoms, made self-consistent at the one k-point (¼, ¼, ¼). Each run begins with a rough one in PBEsol, which in a charged cell gives a BRMIX warning, as it starts from neutral atoms. Every run is a single point at a structure that r²SCAN relaxed in our DFT code, in a cell that a learned potential had quenched. A defect's structure is a minimum from a search about one site. It needn't be the lowest there, nor its charge the stable one. The cell has one defect for about 100 O, and a uniform background cancels any charge. Its O are matched to the perfect film's by the least movement, which also names any vacant site, and a distance from the defect is from the nearest of that site and its H. r²SCAN and LAK are meta-GGAs, and HSE06 is a screened hybrid. A shift is a core electron's binding energy, as XPS sees it, less its element's mean in the perfect cell. An initial-state shift has no hole, and is that of the depth of r²SCAN's 1s level, for the metals too. A shift with the hole comes from the cost in total energy of taking an electron from one atom's O 1s, In 3d, Ga 2p or Zn 2p shell and out of the cell, while the valence electrons relax, without spin, and the atoms and the other core electrons are held. That cost less the 1s level's depth is set against its mean over eight O, or two atoms of that metal, drawn at random from the perfect cell, and the difference is added to the initial-state shift. A defect's cell is aligned with the perfect one on the levels of the half of the atoms that lie furthest from the defect. The atoms described are any hydroxyl's O, the nearest metal to any H on metal and, where electrons are trapped, the nearby metal or pair of metals whose spheres gain most s electrons in r²SCAN. Beside an H, those must also match the metals that hold the electrons in our DFT code. If that leaves no O or no metal, the most changed one is added, which is that within 4 Å whose 1s level the defect moves most, up or down. In, Ga and Zn count as bonded to O within 2.65, 2.35 and 2.5 Å, and to H within 2.45, 2.2 and 2.25, and H to O within 1.3. An initial-state shift can have the wrong sign beside a defect: in our first 450 or so defects, r²SCAN's hole added 0.4 to 1.0 eV at a hydroxyl, and took 0.3 to 1.0 eV from a metal with trapped electrons, 0.2 ± 0.1 from a hydride's metal and 0.1 ± 0.2 from an O beside a vacancy. Beside a charged defect that was alone, with no free carriers, the shifts would be roughly 0.2 eV higher for each positive charge and lower for each negative one, which can be 100% of them, and that isn't added. The few drawn atoms leave the zero of the shifts with a hole unsure by about 0.04 eV, or 8% of a shift of 0.5 eV. In five defects' cells, a cutoff of 600 eV or four k-points moved r²SCAN's shifts by at most 0.01 eV, or 2% of their mean size. Between gases, such shifts were within about 5% of those of PySCF with all electrons, though each metal had only two or three gases. No larger cell was tried, and no second code has repeated a film. Against hydroxyls' measured O 1s shifts in eight crystalline hydroxides and oxyhydroxides, r²SCAN's were 14% (0.16 eV) off on average, mostly too small, which passes our bar of 25%. LAK's and HSE06's were 12% off. In amorphous InGaZnO₄, ZnGa₂O₄ and ZnAl₂O₄, seven separations of O 1s from a metal's line, less the same in that metal's own oxide, were 92% (0.23 eV) off in r²SCAN, which misses that bar, though the sources themselves scatter by 0.1 to 0.3 eV. The shifts of metal–metal bonds in GaSe and InSe had the right sign and were 33% too small, but are too few for a test. No shift at a vacancy or a hydride was checked. Sites with no such form, which can be most of them, give no value. Two sites that lead to one form count once, and a quantity is over those that have it in all its methods. The methods share their atoms, so they can agree on a difference that is only the sample's scatter."], "members": [{"member": "In:Ga:Zn = 1:0:2, cooled at 10 K/ps", "note": "Over 8 values, with a standard error of about 0.03. In 1, the form lies over another that a wider search found at its site. In 2, the form leaves a lasting rearrangement of the film.", "r²SCAN": -0.02}, {"member": "In:Ga:Zn = 1:1:4, cooled at 10 K/ps", "note": "Over 6 values, with a standard error of about 0.02. In 2, the form leaves a lasting rearrangement of the film.", "r²SCAN": 0.03}, {"member": "In:Ga:Zn = 0:1:2, cooled at 30 K/ps", "note": "Over 7 values, with a standard error of about 0.04. In 3, the form leaves a lasting rearrangement of the film.", "r²SCAN": 0.01}]}, {"quantity": "the mean over a film of the change from the perfect film in the number of the cell's O other than a hydroxyl's with an initial-state shift of over +0.8 eV at charge +2", "methods_and_checks": ["Plane-wave PAW DFT in VASP 6.6.1, with the potentials In_d, Ga_d_GW, Zn, O and H, at 450 eV, in a periodic amorphous cell of about 72 metal atoms, made self-consistent at the one k-point (¼, ¼, ¼). Each run begins with a rough one in PBEsol, which in a charged cell gives a BRMIX warning, as it starts from neutral atoms. Every run is a single point at a structure that r²SCAN relaxed in our DFT code, in a cell that a learned potential had quenched. A defect's structure is a minimum from a search about one site. It needn't be the lowest there, nor its charge the stable one. The cell has one defect for about 100 O, and a uniform background cancels any charge. Its O are matched to the perfect film's by the least movement, which also names any vacant site, and a distance from the defect is from the nearest of that site and its H. r²SCAN and LAK are meta-GGAs, and HSE06 is a screened hybrid. A shift is a core electron's binding energy, as XPS sees it, less its element's mean in the perfect cell. An initial-state shift has no hole, and is that of the depth of r²SCAN's 1s level, for the metals too. A shift with the hole comes from the cost in total energy of taking an electron from one atom's O 1s, In 3d, Ga 2p or Zn 2p shell and out of the cell, while the valence electrons relax, without spin, and the atoms and the other core electrons are held. That cost less the 1s level's depth is set against its mean over eight O, or two atoms of that metal, drawn at random from the perfect cell, and the difference is added to the initial-state shift. A defect's cell is aligned with the perfect one on the levels of the half of the atoms that lie furthest from the defect. The atoms described are any hydroxyl's O, the nearest metal to any H on metal and, where electrons are trapped, the nearby metal or pair of metals whose spheres gain most s electrons in r²SCAN. Beside an H, those must also match the metals that hold the electrons in our DFT code. If that leaves no O or no metal, the most changed one is added, which is that within 4 Å whose 1s level the defect moves most, up or down. In, Ga and Zn count as bonded to O within 2.65, 2.35 and 2.5 Å, and to H within 2.45, 2.2 and 2.25, and H to O within 1.3. An initial-state shift can have the wrong sign beside a defect: in our first 450 or so defects, r²SCAN's hole added 0.4 to 1.0 eV at a hydroxyl, and took 0.3 to 1.0 eV from a metal with trapped electrons, 0.2 ± 0.1 from a hydride's metal and 0.1 ± 0.2 from an O beside a vacancy. Beside a charged defect that was alone, with no free carriers, the shifts would be roughly 0.2 eV higher for each positive charge and lower for each negative one, which can be 100% of them, and that isn't added. The few drawn atoms leave the zero of the shifts with a hole unsure by about 0.04 eV, or 8% of a shift of 0.5 eV. In five defects' cells, a cutoff of 600 eV or four k-points moved r²SCAN's shifts by at most 0.01 eV, or 2% of their mean size. Between gases, such shifts were within about 5% of those of PySCF with all electrons, though each metal had only two or three gases. No larger cell was tried, and no second code has repeated a film. Against hydroxyls' measured O 1s shifts in eight crystalline hydroxides and oxyhydroxides, r²SCAN's were 14% (0.16 eV) off on average, mostly too small, which passes our bar of 25%. LAK's and HSE06's were 12% off. In amorphous InGaZnO₄, ZnGa₂O₄ and ZnAl₂O₄, seven separations of O 1s from a metal's line, less the same in that metal's own oxide, were 92% (0.23 eV) off in r²SCAN, which misses that bar, though the sources themselves scatter by 0.1 to 0.3 eV. The shifts of metal–metal bonds in GaSe and InSe had the right sign and were 33% too small, but are too few for a test. No shift at a vacancy or a hydride was checked. Sites with no such form, which can be most of them, give no value. Two sites that lead to one form count once, and a quantity is over those that have it in all its methods. The methods share their atoms, so they can agree on a difference that is only the sample's scatter."], "members": [{"member": "In:Ga:Zn = 1:0:2, cooled at 10 K/ps", "note": "Over 7 values, with a standard error of about 0.34.", "r²SCAN": 0.14}, {"member": "In:Ga:Zn = 1:1:4, cooled at 10 K/ps", "note": "Over 6 values, with a standard error of about 0.54. In 1, the form relaxes to another structure in HSE06.", "r²SCAN": 0.83}, {"member": "In:Ga:Zn = 0:1:2, cooled at 30 K/ps", "note": "Over 7 values, with a standard error of about 0.67. In 1, the form leaves a lasting rearrangement of the film.", "r²SCAN": 1.14}]}, {"quantity": "the mean over a film of the change from the perfect film in the number of the cell's O with an initial-state shift of over +0.8 eV at charge 0", "methods_and_checks": ["Plane-wave PAW DFT in VASP 6.6.1, with the potentials In_d, Ga_d_GW, Zn, O and H, at 450 eV, in a periodic amorphous cell of about 72 metal atoms, made self-consistent at the one k-point (¼, ¼, ¼). Each run begins with a rough one in PBEsol, which in a charged cell gives a BRMIX warning, as it starts from neutral atoms. Every run is a single point at a structure that r²SCAN relaxed in our DFT code, in a cell that a learned potential had quenched. A defect's structure is a minimum from a search about one site. It needn't be the lowest there, nor its charge the stable one. The cell has one defect for about 100 O, and a uniform background cancels any charge. Its O are matched to the perfect film's by the least movement, which also names any vacant site, and a distance from the defect is from the nearest of that site and its H. r²SCAN and LAK are meta-GGAs, and HSE06 is a screened hybrid. A shift is a core electron's binding energy, as XPS sees it, less its element's mean in the perfect cell. An initial-state shift has no hole, and is that of the depth of r²SCAN's 1s level, for the metals too. A shift with the hole comes from the cost in total energy of taking an electron from one atom's O 1s, In 3d, Ga 2p or Zn 2p shell and out of the cell, while the valence electrons relax, without spin, and the atoms and the other core electrons are held. That cost less the 1s level's depth is set against its mean over eight O, or two atoms of that metal, drawn at random from the perfect cell, and the difference is added to the initial-state shift. A defect's cell is aligned with the perfect one on the levels of the half of the atoms that lie furthest from the defect. The atoms described are any hydroxyl's O, the nearest metal to any H on metal and, where electrons are trapped, the nearby metal or pair of metals whose spheres gain most s electrons in r²SCAN. Beside an H, those must also match the metals that hold the electrons in our DFT code. If that leaves no O or no metal, the most changed one is added, which is that within 4 Å whose 1s level the defect moves most, up or down. In, Ga and Zn count as bonded to O within 2.65, 2.35 and 2.5 Å, and to H within 2.45, 2.2 and 2.25, and H to O within 1.3. An initial-state shift can have the wrong sign beside a defect: in our first 450 or so defects, r²SCAN's hole added 0.4 to 1.0 eV at a hydroxyl, and took 0.3 to 1.0 eV from a metal with trapped electrons, 0.2 ± 0.1 from a hydride's metal and 0.1 ± 0.2 from an O beside a vacancy. Beside a charged defect that was alone, with no free carriers, the shifts would be roughly 0.2 eV higher for each positive charge and lower for each negative one, which can be 100% of them, and that isn't added. The few drawn atoms leave the zero of the shifts with a hole unsure by about 0.04 eV, or 8% of a shift of 0.5 eV. In five defects' cells, a cutoff of 600 eV or four k-points moved r²SCAN's shifts by at most 0.01 eV, or 2% of their mean size. Between gases, such shifts were within about 5% of those of PySCF with all electrons, though each metal had only two or three gases. No larger cell was tried, and no second code has repeated a film. Against hydroxyls' measured O 1s shifts in eight crystalline hydroxides and oxyhydroxides, r²SCAN's were 14% (0.16 eV) off on average, mostly too small, which passes our bar of 25%. LAK's and HSE06's were 12% off. In amorphous InGaZnO₄, ZnGa₂O₄ and ZnAl₂O₄, seven separations of O 1s from a metal's line, less the same in that metal's own oxide, were 92% (0.23 eV) off in r²SCAN, which misses that bar, though the sources themselves scatter by 0.1 to 0.3 eV. The shifts of metal–metal bonds in GaSe and InSe had the right sign and were 33% too small, but are too few for a test. No shift at a vacancy or a hydride was checked. Sites with no such form, which can be most of them, give no value. Two sites that lead to one form count once, and a quantity is over those that have it in all its methods. The methods share their atoms, so they can agree on a difference that is only the sample's scatter."], "members": [{"member": "In:Ga:Zn = 1:0:2, cooled at 10 K/ps", "note": "Over 8 values, with a standard error of about 0.19. In 1, the form lies over another that a wider search found at its site. In 2, the form leaves a lasting rearrangement of the film.", "r²SCAN": 0.0}, {"member": "In:Ga:Zn = 1:1:4, cooled at 10 K/ps", "note": "Over 6 values, with a standard error of about 0.31. In 2, the form leaves a lasting rearrangement of the film.", "r²SCAN": 0.17}, {"member": "In:Ga:Zn = 0:1:2, cooled at 30 K/ps", "note": "Over 7 values, with a standard error of about 0.48. In 3, the form leaves a lasting rearrangement of the film.", "r²SCAN": -0.57}]}, {"quantity": "the mean over a film of the Ga 2p shift of the nearest metal to an H on metal at charge 0, with the hole, in eV", "methods_and_checks": ["Plane-wave PAW DFT in VASP 6.6.1, with the potentials In_d, Ga_d_GW, Zn, O and H, at 450 eV, in a periodic amorphous cell of about 72 metal atoms, made self-consistent at the one k-point (¼, ¼, ¼). Each run begins with a rough one in PBEsol, which in a charged cell gives a BRMIX warning, as it starts from neutral atoms. Every run is a single point at a structure that r²SCAN relaxed in our DFT code, in a cell that a learned potential had quenched. A defect's structure is a minimum from a search about one site. It needn't be the lowest there, nor its charge the stable one. The cell has one defect for about 100 O, and a uniform background cancels any charge. Its O are matched to the perfect film's by the least movement, which also names any vacant site, and a distance from the defect is from the nearest of that site and its H. r²SCAN and LAK are meta-GGAs, and HSE06 is a screened hybrid. A shift is a core electron's binding energy, as XPS sees it, less its element's mean in the perfect cell. An initial-state shift has no hole, and is that of the depth of r²SCAN's 1s level, for the metals too. A shift with the hole comes from the cost in total energy of taking an electron from one atom's O 1s, In 3d, Ga 2p or Zn 2p shell and out of the cell, while the valence electrons relax, without spin, and the atoms and the other core electrons are held. That cost less the 1s level's depth is set against its mean over eight O, or two atoms of that metal, drawn at random from the perfect cell, and the difference is added to the initial-state shift. A defect's cell is aligned with the perfect one on the levels of the half of the atoms that lie furthest from the defect. The atoms described are any hydroxyl's O, the nearest metal to any H on metal and, where electrons are trapped, the nearby metal or pair of metals whose spheres gain most s electrons in r²SCAN. Beside an H, those must also match the metals that hold the electrons in our DFT code. If that leaves no O or no metal, the most changed one is added, which is that within 4 Å whose 1s level the defect moves most, up or down. In, Ga and Zn count as bonded to O within 2.65, 2.35 and 2.5 Å, and to H within 2.45, 2.2 and 2.25, and H to O within 1.3. An initial-state shift can have the wrong sign beside a defect: in our first 450 or so defects, r²SCAN's hole added 0.4 to 1.0 eV at a hydroxyl, and took 0.3 to 1.0 eV from a metal with trapped electrons, 0.2 ± 0.1 from a hydride's metal and 0.1 ± 0.2 from an O beside a vacancy. Beside a charged defect that was alone, with no free carriers, the shifts would be roughly 0.2 eV higher for each positive charge and lower for each negative one, which can be 100% of them, and that isn't added. The few drawn atoms leave the zero of the shifts with a hole unsure by about 0.04 eV, or 8% of a shift of 0.5 eV. In five defects' cells, a cutoff of 600 eV or four k-points moved r²SCAN's shifts by at most 0.01 eV, or 2% of their mean size. Between gases, such shifts were within about 5% of those of PySCF with all electrons, though each metal had only two or three gases. No larger cell was tried, and no second code has repeated a film. Against hydroxyls' measured O 1s shifts in eight crystalline hydroxides and oxyhydroxides, r²SCAN's were 14% (0.16 eV) off on average, mostly too small, which passes our bar of 25%. LAK's and HSE06's were 12% off. In amorphous InGaZnO₄, ZnGa₂O₄ and ZnAl₂O₄, seven separations of O 1s from a metal's line, less the same in that metal's own oxide, were 92% (0.23 eV) off in r²SCAN, which misses that bar, though the sources themselves scatter by 0.1 to 0.3 eV. The shifts of metal–metal bonds in GaSe and InSe had the right sign and were 33% too small, but are too few for a test. No shift at a vacancy or a hydride was checked. Sites with no such form, which can be most of them, give no value. Two sites that lead to one form count once, and a quantity is over those that have it in all its methods. The methods share their atoms, so they can agree on a difference that is only the sample's scatter."], "members": [{"member": "In:Ga:Zn = 1:1:4, cooled at 10 K/ps", "note": "Over 4 values, with a standard error of about 0.13. In 2, the form leaves a lasting rearrangement of the film.", "r²SCAN": 0.18, "LAK": 0.18, "HSE06": 0.2}, {"member": "In:Ga:Zn = 0:1:2, cooled at 30 K/ps", "note": "Over 7 values, with a standard error of about 0.10. In 3, the form leaves a lasting rearrangement of the film.", "r²SCAN": 0.03, "LAK": 0.05, "HSE06": 0.04}], "agreement": {"margin": 0.19, "all methods": {"on_each_member's_sign": {"agree": 0, "disagree": 0, "too_close_to_tell": 2}, "on_each_pair's_order": {"agree": 0, "disagree": 0, "too_close_to_tell": 1}}, "LAK against r²SCAN": {"on_each_member's_sign": {"agree": 0, "disagree": 0, "too_close_to_tell": 2}, "on_each_pair's_order": {"agree": 0, "disagree": 0, "too_close_to_tell": 1}, "mean_difference": 0.01, "mean_absolute_difference_as_percent_of_the_mean_size": null, "mean_absolute_difference_in_changes_between_members_as_percent_of_their_mean_size": null}, "HSE06 against r²SCAN": {"on_each_member's_sign": {"agree": 0, "disagree": 0, "too_close_to_tell": 2}, "on_each_pair's_order": {"agree": 0, "disagree": 0, "too_close_to_tell": 1}, "mean_difference": 0.015, "mean_absolute_difference_as_percent_of_the_mean_size": null, "mean_absolute_difference_in_changes_between_members_as_percent_of_their_mean_size": null}}}]}